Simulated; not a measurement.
{"formula": "Mn(BF4)F", "space_group": "C2/c", "property": "orbital make-up of the electronic states", "method": {"name": "r²SCAN+U (U = 1.7 eV on Mn), with Löwdin's projections of the states", "program": "our DFT code", "known_error": "In our tests on eleven compounds of Cr to Ni, VASP's U, which acts on other orbitals than our DFT code's, gave the d states 1 to 9 points more of the valence edge, in one made the lowest empty state another band's, and moved the d states' centre up by up to 0.4 eV and the anion's p down by up to 0.6 in the five where those were compared, while another choice of orbitals often changes a share by 10 to 60% of itself."}, "notes": ["Our DFT code projects the states on free atoms' orbitals, made orthogonal by Löwdin's method, and our own script averages over energy, so counts and shares are approximate.", "A shell's centre is the mean energy of the middle 80% of its filled states, over all its element's atoms, and its marks are the means around their 10% and 90% points. Its count includes its share of the bonds, so a formally empty shell has one too.", "What a shell has below the lowest energy that is counted, as in the 2s bands of N, O and F, is left out, so its count can be short.", "Energies are from the valence-band top, and states are counted down to −12 eV. A shell may have gaps between its marks, so its centre is a mean and needn't be a level. Weight in a distant band can pull a mark far out, and the centre too.", "The U lowers the filled states of the shell that it acts on and raises the empty ones, so these figures depend on its size.", "The shares of the highest filled and the lowest empty state are means over any states that are degenerate with them. Those within 0.3 eV can differ, since a flatter band nearby can outweigh that state.", "The remaining notes are on the crystal's structure and ground state.", "In our tests on five chlorides and bromides, the gap in r²SCAN with a U was up to 1.5 eV too narrow. We have tested no fluoride, whose gap may be several eV too narrow.", "r²SCAN+U can choose the wrong magnetic order, or give one to a crystal that really has none."], "caution": "Some of these results are doubtful; see the notes after them.", "structure": {"cell": {"a": 7.731, "b": 7.23, "c": 7.581, "beta": 119.98}, "sites": [["Mn", "4a", 0, 0, 0], ["B", "4e", 0, 0.402, 0.25], ["F", "4e", 0, 0.9201, 0.25], ["F", "8f", 0.0135, 0.2902, 0.4082], ["F", "8f", 0.1699, 0.5134, 0.3256]], "relaxed_in": "r²SCAN+U (U = 1.7 eV on Mn)", "starting_structure": "a calculated one from the Alexandria database"}, "values": {"filled_shells": {"Mn 3d": {"electrons_per_atom": 5.1, "centre_eV": -1.89, "lower_mark_eV": -4.9, "upper_mark_eV": -0.4}, "B 2p": {"electrons_per_atom": 0.8, "centre_eV": -7.78, "lower_mark_eV": -8.1, "upper_mark_eV": -6.2}, "F 2p": {"electrons_per_atom": 5.6, "centre_eV": -5.09, "lower_mark_eV": -8.3, "upper_mark_eV": -3.2}}, "shares_within_0.3_eV_of_the_valence_band_top_percent": {"Mn 3d": 70, "F 2p": 25, "the rest": 5}, "shares_within_0.3_eV_of_the_conduction_band_bottom_percent": {"Mn 3d": 5, "F 2p": 2, "B 2p": 1, "the rest": 92}, "shares_of_the_highest_filled_state_percent": {"Mn 3d": 68, "F 2p": 27, "the rest": 5}, "shares_of_the_lowest_empty_state_percent": {"Mn 3d": 3, "F 2p": 2, "the rest": 96}}, "ground_state": {"method": "r²SCAN+U", "program": "our DFT code", "energy_above_hull_meV_per_atom": 15, "magnetic_order": "antiferromagnetic"}, "notes_on_the_results": {"notes": ["The rest of the states lies in shells that aren't named, such as most elements' outer s, or in no orbital, as between the atoms. At the conduction-band bottom it is so large that the named shells are a poor description. Most metals' empty p shells aren't projected on, so their neighbours' counts and shares take in part of that weight."]}, "run_times": {"this_property": ["Our DFT code, r²SCAN+U single point with density of states (14 atoms, 5×5×5 k-mesh, 12×12×12 k-mesh for the density of states, spin-polarised): 99 s on 16 vCPUs (AMD EPYC)."]}}